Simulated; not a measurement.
{"material": "amorphous SiO₂/largely crystalline HfO₂ with an oxide layer of 50% Nd and 50% W", "family": "dipole layers between amorphous silica and largely crystalline hafnia", "design": {"dopant": "W", "codopant": "Nd", "share": 50}, "added_cations_1e14_per_cm2": {"Nd": 3.63, "W": 3.63}, "method": "Learned potentials made this structure. NEP89 quenched the two films, and PET-MAD relaxed them, and then, with every mass set to 25 u, melted the middle of the stack at 5000 K, held it at 3200 K for 4.5 ps, cooled it to 1400 K in 9 ps and then to 100 K, and relaxed it. r²SCAN in our DFT code at 500 eV (PAW, Γ point, dipole correction) then relaxed it for up to 12 steps, towards 0.12 eV/Å. Atoms tagged 0 stayed where the potentials put them, and those tagged 2 moved as one body. The undoped stacks' and crystalline oxides' values were calculated beforehand in our DFT code, with the same PAW files. A threshold shift is the vacuum step of a blank, which is the same stack with a layer of HfO₂, less this stack's. The learned potential is poor for open 4f shells, so it melted La in place of Nd, and only the DFT relaxation tells the two apart. There Nd is trivalent, with its 4f electrons held in the core, so their levels are left out of the gap.", "check_against_measurements": "This method missed its check: for six elements, differences between mean shifts were 0.32 V off, where 0.25 was allowed and predicting no change gives 0.44. That supports a large change's direction, and not its size. The other quantities are unchecked. No measured shift was compared for Nd. No measured shift was compared for W.", "limits": "There is no silicon channel, gate metal or fixed charge, and the layer was put at the interface by hand. The potentials have no explicit long-range electrostatics. PET-MAD's energies favour large dipoles more than r²SCAN's do, so it probably exaggerates differences between layers. The slab's free faces can set its gap. The melt's height is fixed by an assumed volume for each oxide, which the added thickness mostly repeats.", "note": "This is one small glass. Its step scatters from glass to glass by 0.6 to 1.2 V, depending on the layer, so only the mean of many is a prediction. A state's shares are as our DFT code divides it among the atoms, and another division would give other shares.", "caution": "Some of these results are doubtful; see the notes after them.", "zero_of_the_shifts": "The blank only adds HfO₂ to HfO₂, which should shift nothing, yet its vacuum step lies 0.26 ± 0.05 V from that of the stack with no layer, for an unknown cause. So the zero of these shifts is unsure by about that much, and those from the blank were mostly more negative than the measured ones.", "threshold_shift_of_all_cells_V": {"mean": -0.322, "standard_error": 0.081, "cells": 128, "mean_from_the_stack_with_no_layer": -0.058}, "r2SCAN": {"vacuum_step_hafnia_less_silica_eV": 1.333, "slab_gap_eV": 2.465, "highest_filled_state_shares": {"Si": 0.0, "O": 0.95, "Hf": 0.05, "W": 0.0, "Nd": 0.0}, "lowest_empty_state_shares": {"Si": 0.09, "O": 0.39, "Hf": 0.0, "W": 0.0, "Nd": 0.51}, "threshold_shift_V": -1.954, "largest_force_left_eV_per_angstrom": 0.096, "dopants": {"Nd": {"effective_coordination_number": 5.15, "oxygen_bond_angstrom": 2.387, "share_of_its_oxygens_on_Si": 0.43, "share_of_its_oxygens_on_Hf": 0.35}, "W": {"effective_coordination_number": 4.46, "oxygen_bond_angstrom": 1.839, "share_of_its_oxygens_on_Si": 0.25, "share_of_its_oxygens_on_Hf": 0.35}}, "Si_O_Si_bridges": 42, "oxygens_on_one_Si": 12, "O_O_bonds": 0}, "structure_from_the_learned_potentials": {"cell_angstrom": [10.5, 10.5, 30.0], "elements": "Si O O Si Si O O O O Si O O O Si O Si O Si O O O O Si O Si Si Si Si O O Si O O O Si Si Si Si O O O O Si O O O Si O O O O O O O O Si O O O O O O O O O Si O Si O Si O Si O O O Hf O O Hf O Hf Hf Hf O O Hf Hf O Hf O O O Hf O Hf O O O O O Hf Hf O O Hf O Hf O O O O O O Hf Hf O O Hf O O O O O Hf O Hf O O O Hf O Hf O O O Hf Hf O O Hf O O O O O O W O W O O O Nd O W O Nd O O O O W Nd O O O O O Nd O", "tags": "01111010111010101101110001110011001101001000010100111111110111100010000121221121212121122221121111212221221111211112212212112222221221121211212111111111111111111111111111", "positions_angstrom": [[6.169, 8.598, 8.397], [0.376, 0.341, 11.586], [10.054, 3.142, 9.611], [9.699, 10.162, 10.805], [10.295, 3.902, 13.585], [3.147, 6.063, 6.637], [2.453, 5.191, 11.17], [7.966, 6.501, 5.894], [3.8, 8.533, 11.882], [8.028, 8.068, 12.069], [0.764, 5.097, 14.12], [3.481, 0.656, 8.057], [4.834, 6.098, 11.644], [1.668, 5.991, 7.328], [8.878, 7.493, 13.253], [1.436, 3.488, 6.028], [6.481, 1.637, 15.92], [4.18, 4.43, 15.235], [7.749, 8.847, 8.588], [9.054, 3.714, 14.537], [4.999, 1.299, 10.062], [1.503, 7.584, 11.254], [9.06, 3.06, 6.374], [9.16, 4.525, 7.018], [2.323, 1.757, 8.245], [9.585, 4.343, 10.566], [3.76, 4.842, 12.075], [1.476, 6.252, 10.368], [2.502, 4.258, 5.015], [5.231, 5.897, 5.237], [8.868, 7.902, 9.31], [8.005, 4.471, 10.198], [0.892, 1.212, 8.766], [1.892, 6.64, 8.807], [5.102, 7.76, 11.415], [1.729, 6.143, 14.828], [6.396, 6.218, 6.381], [2.324, 8.174, 12.534], [6.425, 4.864, 7.318], [9.197, 1.808, 7.407], [4.525, 9.891, 15.483], [5.918, 7.503, 7.237], [6.14, 3.351, 6.741], [2.119, 2.193, 6.692], [5.834, 2.175, 7.811], [2.977, 2.786, 9.33], [3.899, 4.96, 5.665], [9.66, 4.22, 12.131], [10.445, 3.09, 5.434], [4.702, 3.563, 5.992], [5.734, 4.704, 15.255], [3.719, 4.346, 13.583], [0.018, 5.619, 10.202], [6.505, 9.593, 17.507], [5.451, 7.887, 9.76], [3.735, 2.188, 10.696], [4.514, 3.62, 11.205], [8.979, 0.726, 9.776], [7.493, 2.953, 5.859], [8.137, 7.22, 10.609], [8.494, 9.599, 11.747], [10.056, 8.866, 9.796], [3.929, 3.176, 16.283], [9.209, 6.753, 8.225], [0.376, 6.528, 6.407], [5.028, 0.92, 8.476], [6.398, 8.105, 12.261], [9.854, 1.72, 8.89], [5.696, 10.062, 7.976], [9.309, 6.097, 6.777], [1.32, 4.409, 7.388], [3.562, 2.245, 17.575], [7.395, 10.171, 23.167], [8.402, 7.892, 18.888], [2.142, 2.435, 24.933], [5.646, 3.807, 23.457], [1.691, 6.258, 18.052], [5.405, 1.1, 20.683], [3.897, 6.39, 24.56], [10.414, 6.029, 19.877], [2.145, 3.805, 23.46], [5.393, 10.054, 19.324], [9.145, 9.057, 23.46], [7.425, 3.215, 19.324], [5.648, 5.245, 24.984], [7.428, 1.856, 20.843], [0.657, 7.67, 20.912], [7.394, 7.645, 22.976], [0.397, 6.392, 24.56], [0.392, 7.644, 22.976], [9.145, 7.686, 24.933], [5.595, 8.948, 21.276], [10.246, 6.859, 17.835], [5.647, 10.495, 24.983], [2.103, 4.948, 19.519], [2.209, 6.333, 20.976], [9.176, 8.631, 21.254], [2.208, 3.648, 21.33], [2.142, 7.685, 24.935], [8.423, 7.36, 16.482], [2.144, 9.056, 23.461], [7.397, 6.392, 24.559], [3.89, 7.644, 22.977], [7.382, 0.027, 19.698], [0.395, 1.142, 24.558], [0.395, 10.17, 23.17], [0.5, 2.061, 20.844], [3.74, 8.824, 19.124], [9.42, 10.057, 17.311], [2.236, 8.782, 21.393], [0.391, 2.394, 22.974], [9.352, 5.082, 17.659], [6.673, 5.563, 17.918], [9.16, 4.434, 19.576], [7.297, 7.64, 20.823], [9.145, 10.495, 24.983], [3.889, 2.394, 22.974], [5.885, 4.98, 19.913], [0.397, 4.921, 23.17], [2.146, 10.494, 24.984], [2.223, 1.066, 20.88], [5.643, 2.437, 24.929], [0.504, 3.484, 19.398], [3.937, 7.501, 20.766], [2.148, 5.244, 24.985], [3.896, 1.143, 24.558], [9.142, 2.437, 24.929], [3.896, 4.92, 23.17], [5.643, 7.686, 24.932], [9.146, 3.808, 23.458], [5.616, 6.383, 21.321], [7.396, 1.143, 24.556], [3.895, 10.17, 23.17], [9.156, 3.404, 21.354], [5.561, 3.565, 21.281], [5.645, 9.058, 23.459], [3.74, 2.252, 20.896], [7.391, 2.396, 22.973], [0.854, 7.148, 15.793], [9.29, 9.851, 19.36], [9.146, 5.245, 24.983], [9.28, 0.912, 20.914], [7.396, 4.922, 23.168], [1.621, 9.366, 13.279], [2.823, 1.485, 11.736], [1.332, 9.817, 16.468], [6.166, 10.389, 15.883], [0.056, 0.551, 14.446], [6.876, 7.319, 17.508], [0.834, 2.708, 13.248], [4.062, 5.75, 19.428], [3.025, 5.565, 15.672], [6.092, 5.012, 9.862], [3.499, 3.192, 18.966], [0.419, 0.812, 17.171], [5.464, 7.499, 16.471], [3.036, 8.305, 16.956], [7.348, 9.687, 14.787], [0.314, 0.782, 19.018], [7.771, 5.724, 20.384], [2.727, 1.079, 14.346], [1.405, 0.924, 13.288], [7.671, 3.724, 16.201], [4.504, 0.981, 18.017], [6.019, 7.799, 19.17], [2.04, 1.764, 17.284], [2.51, 6.984, 13.634], [9.862, 2.105, 16.641], [9.725, 8.918, 14.868], [0.403, 8.498, 19.086]]}, "structure_after_r2SCAN": {"cell_angstrom": [10.5, 10.5, 30.0], "elements": "Si O O Si Si O O O O Si O O O Si O Si O Si O O O O Si O Si Si Si Si O O Si O O O Si Si Si Si O O O O Si O O O Si O O O O O O O O Si O O O O O O O O O Si O Si O Si O Si O O O Hf O O Hf O Hf Hf Hf O O Hf Hf O Hf O O O Hf O Hf O O O O O Hf Hf O O Hf O Hf O O O O O O Hf Hf O O Hf O O O O O Hf O Hf O O O Hf O Hf O O O Hf Hf O O Hf O O O O O O W O W O O O Nd O W O Nd O O O O W Nd O O O O O Nd O", "tags": "01111010111010101101110001110011001101001000010100111111110111100010000121221121212121122221121111212221221111211112212212112222221221121211212111111111111111111111111111", "positions_angstrom": [[6.169, 8.598, 8.397], [0.22, 0.4, 11.621], [10.113, 3.138, 9.593], [9.605, 10.184, 10.783], [10.305, 4.014, 13.446], [3.147, 6.063, 6.637], [2.465, 5.206, 11.097], [7.966, 6.501, 5.894], [3.812, 8.663, 11.773], [8.004, 8.098, 12.057], [0.884, 5.205, 13.738], [3.481, 0.656, 8.057], [4.818, 6.176, 11.579], [1.668, 5.991, 7.328], [9.02, 7.566, 13.112], [1.436, 3.488, 6.028], [6.611, 1.688, 15.627], [4.294, 4.456, 15.043], [7.749, 8.847, 8.588], [9.195, 3.89, 14.527], [5.0, 1.297, 10.053], [1.517, 7.623, 11.224], [9.06, 3.06, 6.374], [9.16, 4.525, 7.018], [2.323, 1.757, 8.245], [9.557, 4.356, 10.479], [3.802, 4.878, 11.943], [1.465, 6.276, 10.365], [2.502, 4.258, 5.015], [5.231, 5.897, 5.237], [8.853, 7.894, 9.321], [8.042, 4.465, 9.932], [0.892, 1.212, 8.766], [1.892, 6.64, 8.807], [5.098, 7.822, 11.413], [1.797, 6.167, 14.622], [6.396, 6.218, 6.381], [2.358, 8.282, 12.453], [6.425, 4.864, 7.318], [9.197, 1.808, 7.407], [4.724, 9.944, 15.062], [5.918, 7.503, 7.237], [6.14, 3.351, 6.741], [2.119, 2.193, 6.692], [5.834, 2.175, 7.811], [3.013, 2.84, 9.235], [3.899, 4.96, 5.665], [9.509, 4.213, 12.044], [10.445, 3.09, 5.434], [4.702, 3.563, 5.992], [5.836, 4.77, 15.07], [3.802, 4.321, 13.413], [0.009, 5.644, 10.199], [6.637, 9.616, 17.164], [5.47, 7.896, 9.751], [3.78, 2.275, 10.608], [4.588, 3.729, 11.005], [8.933, 0.732, 9.719], [7.493, 2.953, 5.859], [8.062, 7.191, 10.584], [8.324, 9.628, 11.608], [10.027, 8.864, 9.824], [4.058, 3.165, 16.009], [9.209, 6.753, 8.225], [0.376, 6.528, 6.407], [5.028, 0.92, 8.476], [6.382, 8.086, 12.296], [9.854, 1.72, 8.89], [5.696, 10.062, 7.976], [9.309, 6.097, 6.777], [1.32, 4.409, 7.388], [3.646, 2.222, 17.266], [7.582, 10.172, 22.823], [8.553, 7.914, 18.544], [2.328, 2.437, 24.589], [5.832, 3.808, 23.113], [1.856, 6.341, 17.774], [5.563, 1.116, 20.312], [4.084, 6.392, 24.216], [10.588, 6.024, 19.57], [2.332, 3.807, 23.116], [5.552, 10.061, 18.991], [9.331, 9.058, 23.116], [7.6, 3.222, 18.925], [5.835, 5.247, 24.64], [7.594, 1.87, 20.485], [0.839, 7.679, 20.584], [7.58, 7.646, 22.632], [0.584, 6.394, 24.216], [0.579, 7.646, 22.632], [9.332, 7.688, 24.589], [5.77, 8.958, 20.935], [10.351, 6.88, 17.559], [5.834, 10.497, 24.639], [2.274, 4.964, 19.206], [2.384, 6.337, 20.661], [9.354, 8.647, 20.914], [2.386, 3.659, 20.989], [2.329, 7.687, 24.591], [8.511, 7.423, 16.145], [2.331, 9.058, 23.117], [7.584, 6.393, 24.215], [4.077, 7.646, 22.633], [7.541, 0.046, 19.357], [0.582, 1.144, 24.214], [0.582, 10.171, 22.826], [0.68, 2.056, 20.496], [3.915, 8.806, 18.803], [9.527, 10.059, 16.958], [2.416, 8.784, 21.046], [0.578, 2.395, 22.63], [9.465, 5.112, 17.354], [6.817, 5.583, 17.586], [9.346, 4.436, 19.258], [7.482, 7.645, 20.498], [9.332, 10.496, 24.639], [4.075, 2.395, 22.63], [6.07, 4.992, 19.592], [0.584, 4.922, 22.826], [2.333, 10.496, 24.64], [2.401, 1.07, 20.54], [5.829, 2.438, 24.585], [0.687, 3.494, 19.063], [4.114, 7.491, 20.452], [2.335, 5.245, 24.641], [4.082, 1.144, 24.214], [9.329, 2.438, 24.585], [4.082, 4.922, 22.826], [5.83, 7.688, 24.587], [9.332, 3.809, 23.114], [5.805, 6.39, 20.994], [7.583, 1.145, 24.212], [4.081, 10.171, 22.826], [9.314, 3.389, 21.006], [5.774, 3.554, 20.933], [5.831, 9.059, 23.115], [3.907, 2.259, 20.563], [7.577, 2.398, 22.629], [0.867, 7.127, 15.56], [9.453, 9.87, 19.031], [9.333, 5.247, 24.639], [9.456, 0.922, 20.557], [7.583, 4.924, 22.824], [1.647, 9.494, 13.159], [2.78, 1.606, 11.594], [1.455, 9.767, 16.256], [6.332, 10.434, 15.545], [0.228, 0.707, 14.556], [6.968, 7.352, 17.179], [0.801, 2.775, 13.095], [4.236, 5.727, 19.117], [3.072, 5.546, 15.456], [6.181, 5.279, 9.835], [3.607, 3.17, 18.639], [0.499, 0.872, 16.799], [5.508, 7.53, 16.208], [3.088, 8.266, 16.761], [7.568, 9.761, 14.468], [0.502, 0.759, 18.652], [7.957, 5.741, 20.04], [2.834, 1.251, 14.152], [1.442, 1.037, 13.212], [7.734, 3.73, 16.115], [4.576, 0.948, 17.674], [6.185, 7.804, 18.852], [2.112, 1.824, 16.884], [2.625, 7.121, 13.551], [9.807, 2.159, 16.59], [9.853, 8.968, 14.778], [0.547, 8.508, 18.768]]}, "notes_on_the_results": {"known_limit": "Where our DFT code holds a lanthanide's 4f shell in the core, it uses pslibrary's PAW files with an added f projector. That projector was set by agreement with VASP, so a repeat in VASP isn't wholly independent. "}, "run_times": ["melt and quench of 2 cells with the learned potential PET-MAD, 64 runs (170 atoms): 2,180 to 5,684 s each on 4 vCPUs (AMD EPYC, Intel Xeon).", "r²SCAN relaxation in our DFT code, 128 runs (170 atoms): 143 to 1,262 s each on 16 vCPUs (AMD EPYC, Intel Xeon).", "HSE06 single point in our DFT code, 4 runs (170 atoms): 430 to 771 s each on 16 vCPUs (AMD EPYC, Intel Xeon)."]}